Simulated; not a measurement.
{"formula": "Rb3YF6", "space_group": "Fm-3m", "property": "band gap under pressure", "method": {"name": "r²SCAN, from cells of slightly less and more volume with the shape and atoms relaxed, at 0 K", "program": "dft", "known_error": "In our tests of r²SCAN on nine mostly stiff crystals without moments, the gap's dE/d ln V was on average 1.0 eV from the measured one and its dE/dP 7 meV per GPa, though a soft crystal's error per GPa can be many times that."}, "notes": ["The remaining notes are on the crystal's structure and ground state.", "The gap of a halide in r²SCAN is typically 25 to 35% too narrow, by our tests."], "caution": "Some of these results are doubtful; see the notes after them.", "values": {"gap_slope_with_pressure_meV_per_GPa": 61.3, "gap_slope_with_log_volume_eV": -1.98, "least_direct_gap_slope_with_log_volume_eV": -2.13, "hydrostatic_bulk_modulus_GPa": 32.4}, "structure": {"cell": {"a": 9.566}, "sites": [["Rb", "4a", 0, 0, 0], ["Rb", "8c", 0.25, 0.25, 0.25], ["Y", "4b", 0.5, 0.5, 0.5], ["F", "24e", 0.2745, 0, 0]], "relaxed_in": "r²SCAN", "starting_structure": "a calculated one from the Materials Cloud three-dimensional crystals database, as copied in the data set Massive Atomic Diversity"}, "ground_state": {"method": "r²SCAN", "program": "dft", "energy_above_hull_meV_per_atom": 66, "band_gap_eV": 6.65, "magnetic_order": "none"}, "notes_on_the_results": {"notes": ["With 2% less and more volume (steps of 0.02 in ln V), and the shape and atoms relaxed, the pressure changes by +0.69 and −0.61 GPa, which is a bulk modulus of 32.4 GPa.", "The r²SCAN gap changes by +38 meV when squeezed and by −41 meV when stretched, so dE/d ln V is −1.98 eV and dE/dP is 61.3 meV per GPa.", "The least direct gap changes by +41 meV when squeezed and by −44 meV when stretched, so its dE/d ln V is −2.13 eV and its dE/dP is 65.7 meV per GPa.", "A small strain leads to a lower energy, so the structure may be unstable, and these results are for it with its symmetry kept.", "The remaining notes are on the crystal's structure and ground state.", "Another structure of this formula, one built by analogy with a form of K₃YF₆, in space group P2_1/c, lies 57 meV per atom below the crystal."]}, "run_times": {"this_property": ["r²SCAN relaxation in a fixed cell, 3 runs (10 atoms, 6×6×6 k-mesh): from 9 s (1 step) to 15 s (3 steps) on 4 vCPUs (AMD EPYC), summing to 39 s.", "r²SCAN single point with band energies, 3 runs (10 atoms, 4×4×4 k-mesh, bands at 23 k-points): 9 to 10 s each on 4 vCPUs (AMD EPYC), summing to 28 s.", "Together these used 4.5 vCPU-minutes."]}}